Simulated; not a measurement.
{"formula": "Ti2GaN", "space_group": "P6_3/mmc", "property": "the elastic constants, and the bulk, shear and Young's moduli", "method": {"name": "small strains, starting from the crystal as relaxed in SCAN", "program": "VASP 6.6.1", "run_in": "SCAN", "as_run": ["VASP strained the relaxed crystal, in SCAN."], "in_general": "The cell is strained slightly along each independent direction, its atoms are relaxed, and the elastic constants are read from the stresses, in the ground state's own method and magnetic order. The moduli are Hill's means for a dense polycrystal at 0 K. They say how a perfect crystal gives at first, and nothing of when it yields or breaks. Our DFT code, VASP or ABINIT gives the forces and stresses, and our own scripts fit the constants to them. Outside our DFT code they also relax the atoms, and they correct VASP's stress for its cutoff."}, "notes": ["VASP strained the relaxed crystal, in SCAN."], "values": {"bulk_modulus_in_GPa": 176, "shear_modulus_in_GPa": 120, "Young's_modulus_in_GPa": 294}, "structure": {"cell": {"a": 2.988, "c": 13.222}, "sites": [["Ti", "4f", "1/3", "2/3", 0.5872], ["Ga", "2c", "1/3", "2/3", 0.25], ["N", "2a", 0, 0, 0]], "relaxed_in": "SCAN", "starting_structure": "a calculated one from the Materials Project"}, "notes_on_the_results": {"notes": ["Elastic constants in GPa (atoms relaxed under strains of about 2%, x along a and y in the plane of a and b): C₁₁ = 331, C₁₂ = 86.8, C₁₃ = 110, C₃₃ = 305, C₄₄ = 132.", "A polycrystal, by Hill's mean: bulk modulus 176 GPa, shear modulus 120 GPa, Young's modulus 294 GPa, Poisson's ratio 0.22."]}, "run_times": {"this_calculation": ["The learned potential PET-OMat, finite-difference Hessian to precondition DFT's relaxation, 4 runs (8 atoms): 9 to 12 s each on 4 vCPUs (AMD EPYC), summing to 41 s.", "VASP, SCAN relaxation in a fixed cell for the elastic constants, 2 runs (8 atoms, 2,645 k-points, 3 steps): 17 to 20 min each on 16 vCPUs (AMD EPYC).", "VASP, SCAN relaxation in a fixed cell for the elastic constants, 2 runs (8 atoms, 2,645 k-points): 82 min (6 steps) and 3.5 h (11 steps) on 32 vCPUs (AMD EPYC).", "Together these used 165 vCPU-hours."]}}